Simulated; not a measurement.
{"property": "core-level binding energies and their shifts (XPS)", "surface": "bare Rh(111)", "species": "CF3COOH (trifluoroacetic acid), adsorbed whole. 1 of its C is bonded to 1 Rh of the surface; 2 of its O are each bonded to 1 Rh of the surface.", "structure_from": "r²SCAN+rVV10 in our DFT code relaxed it, after a search with a learned potential. It's the lowest structure found in which the adsorbate stays whole, and its reactions, which may lead lower, weren't searched for. In that functional it lies at -1.11 eV from the clean slab and the free adsorbate.", "series": ["Core levels after adsorption of the carboxylic acids, RCOOH, on bare Rh(111), changing the group R", "Core levels after adsorption of CF3COOH on the close-packed faces of bare metals, changing the metal"], "slab": "The slab was cut from the bulk crystal, with 4 atomic layers. The lowest 2 are held at the bulk's places. Here its cell has 64 Rh, 2 O, 2 C, 3 F and H in all, on 0.99 nm², which makes 1.01 of the added species per nm².", "definition": "A binding energy is the energy that takes one electron out of that atom's core shell, with the other electrons relaxed and the nuclei held, as in the main line of an X-ray photoelectron spectrum (XPS). It counts from the Fermi level. For a shift from a gas, the clean face's work function is added. A shift is this line less the other, so that a positive one is a higher binding energy. Its initial-state part is the change in the depth of the shell's Kohn–Sham level without a hole, and its final-state part is the rest, which is negative where the hole is better screened. Satellites, multiplets and vibrations are left out.", "method": "Plane-wave PAW DFT in VASP 6.6.1, in r²SCAN, RPBE and PBEsol, all on that one structure, with a cutoff of 450 eV, real-space projectors, Gaussian smearing of 0.15 eV, a Γ-centred 3×3 mesh, and the Coulomb kernel cut off across the vacuum. The PAW files are Rh, O, C, F and H. Each energy is the difference of two self-consistent total energies, with and without the hole (ΔSCF). The hole is spherical and has no spin, and the rest of the core is frozen. The runs have no spin. The electron goes to the Fermi level. Our own classical correction, for a charge and its mirror image with the calculated dipole, takes out the repulsion of the hole's periodic images. Charges are Bader's, from critic2, and count the hole's own. They're only a rough guide to a shift, since a hole makes its atom's basin swell, and the border between two atoms of one element moves easily. So a species' gain of Bader electrons overstates what the hole draws from the slab, most of all where its atom is bonded to the surface. A bond here is a distance within about 0.4 Å of the sum of two covalent radii.", "scale": "The calculation gives only differences, so each functional is made to match one measured line of each element, which no shift depends on: O 1s at 539.9 eV in H2O gas (as given by Ozaki et al., 2016); C 1s at 290.84 eV in CH4 gas (as given by Wang and Chong, 2025); F 1s at 694.31 eV in HF gas (as given by Beach, 1985); Rh 3d5/2 at 307.2 eV from the Fermi level in rhodium (as given by the X-Ray Data Booklet).", "known_errors": "Our lab check was on faces of metals, clean and with atoms or small molecules. r²SCAN missed 19 measured shifts of the substrate's own top atoms by 0.07 eV on average, or 20% of their mean size (RPBE by 0.06 eV and PBEsol by 0.06 eV), and by 0.1 at most, and had the right sign in 15 of the 15 of 0.2 eV or more. It missed 34 binding energies by 0.20 eV on average, or 0.05% (RPBE by 0.26 eV and PBEsol by 0.27 eV), and by 0.7 at most. In a change of those from one species or surface to another it missed by 0.29 eV, or 23% of the changes' mean size. That met our own marks. It had no case like this one, with such a species on this sort of substrate, so these values' errors may be larger. On the molecules by which we chose the PAW files, r²SCAN's shifts differed on average from those of all-electron PySCF, whose whole core relaxes, by 0.03 eV for O (2%; 8 molecules; 0.05 eV in the final-state part alone), 0.05 eV for C (1%; 10 molecules; 0.03 eV in the final-state part alone) and 0.03 eV for F (3%; 8 molecules; 0.01 eV in the final-state part alone). No all-electron calculation has tested the frozen core of Rh. In tests on Al, Cu or Ru, a line moved by 0.02 eV on average and 0.07 at most with the holes twice as far apart, at the same coverage (6 holes, in PBEsol); by 0.01 eV on average and 0.02 at most with a finer k-mesh (6 holes, in PBEsol); by 0.04 eV on average and 0.14 at most with a cutoff of 600 eV and exact projectors (6 holes, in r²SCAN). At the top of a tall species the holes' distance moved one by 0.11 eV. No thicker slab of a metal was tested. No shift of a surface species from a free molecule was checked against measurements, and such a one also has the error of the face's vacuum level. The lines are for this coverage, and include the field of the species in the other cells. In three PBEsol tests outside metals, a quarter of the coverage moved a line by 0.14 to 0.37 eV, or 14 to 27% of the species' change to the vacuum level. A line also depends on its structure: bonds 0.02 Å shorter moved one molecule's Hf 4f by 0.22 eV.", "substrate": {"about": "Its own lines are of a hole in a supercell of 64 atoms of the bulk crystal, at the slab's calculated lattice. The scales' crystals have lattices of their own, so even a pure metal's line can differ a little from the one that sets its scale.", "binding_energy_eV": {"Rh 3d5/2": {"r²SCAN": 307.22, "RPBE": 307.22, "PBEsol": 307.22}}, "clean_face's_work_function_eV": {"r²SCAN": 5.14, "RPBE": 4.97, "PBEsol": 5.29}, "work_function_with_the_species_in_r²SCAN_eV": 5.34}, "lines": [{"line": "O 1s", "atom": "O1", "which_is": "O in CF3COOH, bonded to C, and to Rh of the surface", "atoms_like_it_with_itself": 1, "bond_lengths_ang": {"C": [1.32], "surface Rh": [2.05]}, "height_over_the_clean_face's_outermost_heavy_atom_ang": 2.0, "binding_energy_eV": {"r²SCAN": 530.21, "RPBE": 530.26, "PBEsol": 530.41}, "shifts": [{"from": "free CF3COOH's O bonded to C", "eV": {"r²SCAN": -4.12, "RPBE": -4.05, "PBEsol": -3.78}, "initial-state_part_in_r²SCAN_eV": 0.05, "final-state_part_in_r²SCAN_eV": -4.17}], "in_r²SCAN": {"bader_charge_without_and_with_the_hole_e": [-1.07, -0.71], "species'_gain_of_bader_electrons_with_the_hole": 0.7, "correction_for_the_hole's_images_already_included_eV": -0.01}}, {"line": "C 1s", "atom": "C2", "which_is": "C in CF3COOH, bonded to 2 O and C, and to Rh of the surface", "atoms_like_it_with_itself": 1, "bond_lengths_ang": {"O": [1.32, 1.48], "C": [1.54], "surface Rh": [2.06]}, "height_over_the_clean_face's_outermost_heavy_atom_ang": 2.0, "binding_energy_eV": {"r²SCAN": 286.34, "RPBE": 286.32, "PBEsol": 286.45}, "shifts": [{"from": "free CF3COOH's C bonded to 2 O and C", "eV": {"r²SCAN": -4.92, "RPBE": -4.73, "PBEsol": -4.5}, "initial-state_part_in_r²SCAN_eV": -0.8, "final-state_part_in_r²SCAN_eV": -4.12}], "in_r²SCAN": {"bader_charge_without_and_with_the_hole_e": [1.04, 0.1], "species'_gain_of_bader_electrons_with_the_hole": 0.83, "correction_for_the_hole's_images_already_included_eV": -0.01}}, {"line": "F 1s", "atom": "F3", "which_is": "F in CF3COOH, bonded to C", "atoms_like_it_with_itself": 3, "bond_lengths_ang": {"C": [1.34]}, "height_over_the_clean_face's_outermost_heavy_atom_ang": 3.1, "binding_energy_eV": {"r²SCAN": 687.03, "RPBE": 686.98, "PBEsol": 686.93}, "shifts": [{"from": "free CF3COOH's F bonded to C", "eV": {"r²SCAN": -2.4, "RPBE": -2.41, "PBEsol": -2.31}, "initial-state_part_in_r²SCAN_eV": -0.27, "final-state_part_in_r²SCAN_eV": -2.13}], "in_r²SCAN": {"bader_charge_without_and_with_the_hole_e": [-0.68, 0.04], "species'_gain_of_bader_electrons_with_the_hole": 0.42, "range_of_the_like_atoms'_initial-state_shifts_from_this_one_eV": [-0.09, 0.03], "correction_for_the_hole's_images_already_included_eV": -0.13}}, {"line": "O 1s", "atom": "O4", "which_is": "O in CF3COOH, bonded to H and C, and to Rh of the surface", "atoms_like_it_with_itself": 1, "bond_lengths_ang": {"H": [0.97], "C": [1.48], "surface Rh": [2.19]}, "height_over_the_clean_face's_outermost_heavy_atom_ang": 2.1, "binding_energy_eV": {"r²SCAN": 532.36, "RPBE": 532.34, "PBEsol": 532.4}, "shifts": [{"from": "free CF3COOH's O bonded to H and C", "eV": {"r²SCAN": -3.87, "RPBE": -3.85, "PBEsol": -3.63}, "initial-state_part_in_r²SCAN_eV": -0.26, "final-state_part_in_r²SCAN_eV": -3.61}], "in_r²SCAN": {"bader_charge_without_and_with_the_hole_e": [-1.09, -0.78], "species'_gain_of_bader_electrons_with_the_hole": 0.59, "correction_for_the_hole's_images_already_included_eV": -0.02}}, {"line": "C 1s", "atom": "C5", "which_is": "C in CF3COOH, bonded to 3 F and C", "atoms_like_it_with_itself": 1, "bond_lengths_ang": {"F": [1.34, 1.34, 1.35], "C": [1.54]}, "height_over_the_clean_face's_outermost_heavy_atom_ang": 3.1, "binding_energy_eV": {"r²SCAN": 291.04, "RPBE": 290.83, "PBEsol": 290.85}, "shifts": [{"from": "free CF3COOH's C bonded to 3 F and C", "eV": {"r²SCAN": -2.96, "RPBE": -2.92, "PBEsol": -2.78}, "initial-state_part_in_r²SCAN_eV": -0.43, "final-state_part_in_r²SCAN_eV": -2.53}], "in_r²SCAN": {"bader_charge_without_and_with_the_hole_e": [1.86, 0.88], "species'_gain_of_bader_electrons_with_the_hole": 0.59, "correction_for_the_hole's_images_already_included_eV": -0.09}}, {"line": "Rh 3d5/2", "atom": "Rh6", "which_is": "surface Rh bonded to 9 Rh, and to O of the species", "atoms_like_it_with_itself": 2, "bond_lengths_ang": {"Rh": "2.65 to 2.76", "species O": [2.19]}, "height_over_the_clean_face's_outermost_heavy_atom_ang": 0.0, "binding_energy_eV": {"r²SCAN": 307.01, "RPBE": 306.98, "PBEsol": 307.0}, "shifts": [{"from": "the substrate's own line", "eV": {"r²SCAN": -0.21, "RPBE": -0.24, "PBEsol": -0.22}, "initial-state_part_in_r²SCAN_eV": -0.28, "final-state_part_in_r²SCAN_eV": 0.07}], "in_r²SCAN": {"bader_charge_without_and_with_the_hole_e": [0.12, -0.01], "range_of_the_like_atoms'_initial-state_shifts_from_this_one_eV": [0.0, 0.1], "correction_for_the_hole's_images_already_included_eV": 0.0}}, {"line": "Rh 3d5/2", "atom": "Rh7", "which_is": "surface Rh bonded to 9 Rh, and to C of the species", "atoms_like_it_with_itself": 1, "bond_lengths_ang": {"Rh": "2.68 to 2.73", "species C": [2.06]}, "height_over_the_clean_face's_outermost_heavy_atom_ang": 0.1, "binding_energy_eV": {"r²SCAN": 307.07, "RPBE": 307.04, "PBEsol": 307.02}, "shifts": [{"from": "the substrate's own line", "eV": {"r²SCAN": -0.15, "RPBE": -0.18, "PBEsol": -0.2}, "initial-state_part_in_r²SCAN_eV": -0.44, "final-state_part_in_r²SCAN_eV": 0.29}], "in_r²SCAN": {"bader_charge_without_and_with_the_hole_e": [0.04, -0.09], "correction_for_the_hole's_images_already_included_eV": 0.0}}], "agreement_of_the_functionals": {"shifts_whose_sign_they_agree_on": 7, "shifts_whose_sign_they_disagree_on": 0, "their_mean_span": "0.19 eV, or 7% of the shifts' mean size"}, "clean_face's_top_atoms'_binding_energies_in_r²SCAN_eV": ["Rh bonded to 9 Rh, 0.0 Å deep: 306.79", "Rh bonded to 12 Rh, 2.2 Å deep: 307.41"], "structure": {"about": "In Å, with z along the outward normal. The atoms with lines are numbered, and the rest of the species and the slab's nearest atoms follow.", "cell_ang": [[10.714, 0.0, 0.0], [-5.357, 9.279, 0.0], [0.0, 0.0, 21.0]], "atoms": ["O1 0.00 0.00 0.00", "C2 -1.09 0.75 -0.03", "F3 -2.23 2.52 1.10", "O4 -2.30 -0.09 0.14", "C5 -1.12 1.77 1.12", "Rh6 -2.60 -0.71 -1.94", "Rh7 -1.24 1.61 -1.90", "F -1.08 1.15 2.31", "F -0.06 2.59 1.06", "H -2.02 -0.86 0.66", "Rh 0.15 -0.71 -1.92", "Rh -2.57 -2.22 -4.10", "Rh -3.90 0.07 -4.13", "Rh -5.27 -0.70 -1.99", "Rh -2.57 3.93 -1.98", "Rh -3.92 -3.04 -1.98", "Rh 0.10 3.94 -1.98", "Rh -3.94 1.64 -2.00", "Rh -1.23 0.08 -4.14", "Rh -1.23 -3.04 -1.99", "Rh -2.56 2.38 -4.14", "Rh 1.47 1.63 -1.99", "Rh 0.11 2.38 -4.14", "Rh -7.90 -0.70 -1.99"]}, "run_times": ["the ground state of a slab in VASP, in PBEsol and then RPBE and then r²SCAN (72 atoms): 2,357 s on 16 vCPUs (AMD EPYC).", "a core hole of a slab in VASP, in PBEsol and then RPBE and then r²SCAN, 7 runs (72 atoms): 1,720 to 5,060 s each on 16 vCPUs (AMD EPYC, Intel Xeon)."]}